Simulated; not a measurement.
{"series": "Mo(CH2CHCHCH2)3* → Mo(CH2CHCHCH2)2* + CH2CHCHCH2* on Mo(110)", "what_changes": "the layer that covers the face", "about": "These values are gathered from the members' own records, and the series may have further members that aren't given here. A pair of members is compared in the methods that have both. The methods disagree on it if two put it in opposite orders, each by more than any stated margin, and it's otherwise too close to tell if one is within that margin. Signs are counted likewise. A percentage is null where the mean size is within the margin. Agreement between methods doesn't show that they're right.", "quantities": [{"quantity": "the top above the free molecule, in eV", "methods_and_checks": ["Plane-wave PAW DFT. rev-vdW-DF2 made the structures and vibrations, from starts that learned potentials proposed, and r²SCAN+rVV10, optB88-vdW and RPBE are single points on those structures. optB88-vdW is close kin to rev-vdW-DF2, so their agreement shows little. RPBE has no dispersion, so it binds large fragments too weakly, to the slab and to each other. A star marks what is adsorbed. Energies are electronic, with no zero-point energy unless they say so. PET-MAD ran with D3 dispersion. A covered cell keeps its whole layer, and no barrier to getting through that is counted. Against 15 barriers of small molecules on Ru, Rh, Ir and NiAl, derived from measurements (three are those of functionals that match molecular beams, one of them RPBE), the mean absolute error was 0.41 eV (46% of the mean size) in rev-vdW-DF2, 0.50 (55%) in r²SCAN+rVV10, 0.35 (39%) in optB88-vdW and 0.16 (18%) in RPBE. On average rev-vdW-DF2 put the 7 from the gas 0.56 eV (77%) too low, the 5 splittings on the surface 0.29 eV (31%) too low and the 3 recombinations 0.28 eV (22%) too high. In rev-vdW-DF2, 29 differences between them of over 0.2 eV (0.87 on average) were 58% off, and 86% had the right sign. So rev-vdW-DF2 missed our pass mark (0.2 eV and 25%, with differences under 50% off and 85% right in sign). RPBE met it. Trends between faces are barely tested. No measured case had a halogen, a precursor or a large ligand, or was on Mo or a silicide. That check is of clean faces. Among spectators only two values were checked, water's binding among O on Ru and CO's barrier to burning among O on Rh (with 0.44 of a layer, against the measured 0.5), and the mean absolute error was 0.18 eV (20% of the mean size) in rev-vdW-DF2, 0.33 (37%) in r²SCAN+rVV10, 0.18 (21%) in optB88-vdW and 0.27 (30%) in RPBE. These are too few for a pass."], "members": [{"member": "none", "rev-vdW-DF2": -6.06, "r²SCAN+rVV10": -6.78, "optB88-vdW": -5.54, "RPBE": -2.87}, {"member": "CH2CHCHCH2*, 3 in the cell, or 1.7 a nm²", "note": "Its own record lists doubts.", "rev-vdW-DF2": -3.29, "r²SCAN+rVV10": -3.77, "optB88-vdW": -3.19, "RPBE": 0.32}, {"member": "CO*, 16 in the cell, or 9.1 a nm²", "note": "On the lowest proposed path DFT couldn't converge this step's saddle, so the barrier is only an estimate, which may be too high or too low. Its own record lists doubts.", "rev-vdW-DF2": 0.27, "r²SCAN+rVV10": -0.04, "optB88-vdW": 0.33, "RPBE": 4.34}, {"member": "NH*, 16 in the cell, or 9.1 a nm²", "note": "Its own record lists doubts. ", "r²SCAN+rVV10": -0.43, "optB88-vdW": -0.06, "RPBE": 1.73}, {"member": "H*, 20 in the cell, or 11.4 a nm²", "note": "On the lowest proposed path DFT found no saddle, and its start relaxed straight to the products. Its own record lists doubts.", "rev-vdW-DF2": -2.8, "r²SCAN+rVV10": -3.29, "optB88-vdW": -2.51, "RPBE": 0.23}, {"member": "O*, 20 in the cell, or 11.4 a nm²", "note": "Its own record lists doubts. ", "rev-vdW-DF2": -1.45, "r²SCAN+rVV10": -1.99, "optB88-vdW": -1.53, "RPBE": 0.32}]}]}